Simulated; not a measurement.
{"formula": "La2CuAu3Si4", "space_group": "P-4m2", "property": "optical response and colour of a metal", "method": {"name": "r²SCAN", "program": "dft", "known_error": "In our tests on 21 metals, its reflectance near 633 nm missed the measured one by 4 percentage points in the median, but by 19 to 28 in copper, TiN and AuAl₂, and in an earlier test by 38 in VN."}, "notes": ["The spectrum is that of independent particles, without local fields or spin–orbit coupling. The free electrons' damping isn't calculated, but taken as 0.1 eV. The transitions between bands are smeared by 0.1 eV, and their lifetimes, which would smooth peaks and dips, are left out.", "A reflectance is a flat surface's at normal incidence, and the colour is that of its mirror reflection in daylight. They and ε are means over polarisations. The film is free-standing and has that mean ε, and the sunlight is AM1.5G. The sphere is far smaller than the wavelength, and a value for a range is a mean over photon energy. The dip is the lowest clear local minimum from 390 to 750 nm, and its place is only rough.", "r²SCAN puts the filled d bands of Au too high, so any transitions from them begin too low, in a true metal by some tenths of an eV. r²SCAN misplaces the f levels of La, so the transitions from or to them are unreliable.", "The lowest plasmon is taken as the first energy at which ε₁ rises through zero with an ε₂ under 2, or under 5 if that zero is sharp. The strongest peak of energy loss can lie far higher. Over 8 eV ε₁ often grazes zero, so the plasmon can be many eV wide, and another zero could have counted. Its energy hasn't been tested against measurement."], "values": {"unscreened_plasma_energy_of_free_electrons_eV": 4.27, "least_unscreened_plasma_energy_over_polarisations_eV": 2.94, "polarisation_of_plasmon_and_onset": "across c", "lowest_plasmon_eV": 13.72, "interband_onset_eV": null, "reflectance_percent": {"450 nm": 52, "550 nm": 51, "633 nm": 48, "650 nm": 48}, "permittivity_at_633_nm": {"ε1": 5.3, "ε2": 18}, "dip_in_reflectance": {"wavelength_nm": 690, "reflectance_percent": 47}, "interband_ε2": {"0.5 eV": 44, "0.75 eV": 31, "1 eV": 30, "1.25 eV": 19, "1.5 eV": 16, "2 eV": 18, "3 eV": 14, "5 eV": 7.1}, "colour_CIELAB": {"L*": 76, "a*": -2, "b*": -1, "C*": 2}, "sunlight_absorbed_by_an_opaque_piece_percent": 44, "daylight_through_a_10_nm_film_percent": 23, "width_of_hyperbolic_range_eV": 0.0, "absorption_of_a_small_sphere_in_water_um2_per_um3": {"400 to 700 nm": 14, "700 to 1350 nm": 7.0}, "mean_interband_ε2_from_800_to_2500_nm": 27}, "structure": {"cell": {"a": 4.339, "c": 10.174}, "sites": [["La", "2g", 0, 0.5, 0.246], ["Cu", "1a", 0, 0, 0], ["Au", "1b", 0.5, 0.5, 0], ["Au", "2g", 0, 0.5, 0.6266], ["Si", "1c", 0.5, 0.5, 0.5], ["Si", "1d", 0, 0, 0.5], ["Si", "2g", 0, 0.5, 0.8733]], "relaxed_in": "r²SCAN", "starting_structure": "a calculated one from the Alexandria database"}, "ground_state": {"method": "r²SCAN", "program": "dft", "energy_above_hull_meV_per_atom": 43, "magnetic_order": "none"}, "notes_on_the_results": {"notes": ["The free electrons' plasma energy is 4.27 eV (4.8 across c and 2.9 along c). The plasmon is given for light polarised across c, where the crystal conducts best. That polarisation's ε₁ first rises through zero at 1.53 eV, but with an ε₂ of 16 that is too damped to count as a plasmon. The lowest zero that is sharp, or has little loss, is the plasmon at 13.72 eV.", "Up to 8 eV, the mean ε₂ of the transitions between bands has a local peak of 20 at 2.3 eV. For light polarised across c, the ε₂ of the transitions between bands is already over 1 at 0.3 eV, the lowest energy that is looked at, so no onset is given. A clear window, in which it stays under 1 just above the plasmon, is looked for only where the plasmon lies under 5 eV.", "At 633 nm, depending on the polarisation, it reflects 49% across c and 46% along c, a contrast of 3 points.", "The absorption of a small sphere of it in water has no strong, clear peak between 0.5 and 5 eV, but rises to 70 μm² per μm³ by 5 eV. The sphere's plasmon needs ε₁ near −3.5 and a small ε₂.", "From 2.42 eV to 3.68 eV, ε₁ is negative for one polarisation and positive for another, and that is the widest of several such stretches. But to count as hyperbolic it has to be larger in size than ε₂ in both, and no such range is 0.05 eV wide. Within that stretch it comes nearest at 2.65 eV, where ε is −2.9 + 18i across c and 2.4 + 15i along c."]}, "run_times": {"this_property": ["r²SCAN single point with independent-particle optics (10 atoms, 294 k-points, 147-point k-mesh for the optics, 138 bands, k·p interpolation between the k-points): 89 s on 4 vCPUs (AMD EPYC)."]}}